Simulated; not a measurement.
{"material": "amorphous Fe₈₃B₁₇", "nominal_atomic_percent": {"B": 17.0, "Fe": 83.0}, "how_its_cells_were_made": "The learned potential PET-OMat-S 1.0 cooled 4 melts of about 100 atoms (starting temperature 2400 to 2600 K) at 67 to 71 K/ps, with its pressure corrected to DFT's, to 45% of their starting temperature, and then to 300 K in a few ps. VASP, in r²SCAN at one k-point, with collinear spin from a ferromagnetic start, then relaxed each glass's atoms and volume at 0 K. So fast a quench leaves more disorder than a real glass has, and the composition may really crystallise or unmix.", "cell": "Number 2 of 4. One cell's values scatter about the glass's.", "atoms_in_the_cell": {"B": 16, "Fe": 81}, "structure": {"method": "A learned potential's quench, relaxed in r²SCAN by VASP.", "cubic_cell_side_angstrom": 10.158, "positions_angstrom": {"B": [[1.69, 8.28, 3.27], [2.2, 3.49, 4.07], [8.99, 5.51, 3.99], [2.84, 1.84, 4.33], [6.54, 7.66, 10.0], [5.67, 6.3, 7.12], [3.93, 2.16, 9.88], [9.17, 7.06, 7.83], [7.65, 2.39, 3.56], [6.54, 3.41, 4.7], [7.06, 1.64, 0.72], [1.88, 8.93, 6.44], [1.01, 4.73, 1.23], [5.35, 7.28, 2.95], [8.19, 3.8, 8.63], [8.22, 8.94, 2.7]], "Fe": [[7.43, 6.94, 3.59], [4.46, 8.75, 9.92], [0.37, 8.5, 9.84], [3.13, 5.18, 4.81], [4.5, 0.45, 8.35], [1.82, 7.15, 5.23], [9.97, 2.79, 7.37], [5.34, 5.24, 3.47], [5.03, 7.04, 5.25], [3.25, 0.64, 6.05], [4.71, 4.07, 0.61], [8.63, 2.52, 1.74], [5.92, 8.2, 8.07], [6.41, 8.5, 1.67], [3.91, 3.59, 8.4], [2.32, 8.69, 1.18], [7.79, 6.04, 9.27], [0.08, 6.07, 9.67], [8.31, 1.82, 9.23], [0.86, 2.05, 4.79], [6.98, 0.59, 2.56], [9.95, 3.59, 9.93], [8.24, 8.56, 8.87], [7.46, 7.63, 6.46], [3.71, 8.16, 7.13], [8.98, 3.41, 4.86], [6.91, 1.22, 5.01], [1.11, 6.92, 7.52], [1.99, 0.38, 3.11], [5.07, 0.93, 0.99], [3.25, 6.95, 3.28], [7.24, 0.34, 7.51], [5.12, 4.49, 6.03], [2.79, 0.55, 0.27], [2.07, 1.96, 8.49], [7.3, 3.89, 0.34], [6.22, 4.5, 8.13], [5.46, 9.66, 6.12], [0.7, 3.05, 2.52], [4.21, 6.73, 1.22], [8.63, 7.6, 1.04], [9.14, 5.3, 1.67], [6.56, 5.97, 1.31], [6.14, 8.95, 4.01], [3.41, 5.73, 7.21], [9.31, 0.94, 3.44], [10.11, 0.51, 8.81], [8.61, 10.15, 0.85], [3.37, 2.13, 2.15], [2.69, 3.11, 6.27], [1.47, 4.44, 8.18], [5.21, 2.13, 6.59], [8.37, 9.17, 4.8], [2.14, 9.5, 8.42], [9.82, 8.9, 7.02], [7.47, 2.94, 6.81], [2.14, 3.09, 0.37], [3.37, 8.92, 4.66], [0.93, 4.7, 5.86], [9.5, 6.69, 5.63], [9.15, 5.07, 7.39], [5.03, 6.22, 9.2], [2.65, 5.27, 10.09], [0.68, 9.42, 4.79], [2.62, 7.37, 9.33], [7.59, 4.4, 3.09], [9.06, 0.99, 6.02], [7.29, 5.33, 5.51], [4.23, 9.24, 2.36], [4.34, 3.18, 4.19], [4.73, 0.85, 3.93], [5.97, 2.87, 2.32], [0.59, 1.22, 0.96], [9.81, 7.38, 3.38], [5.96, 2.27, 9.12], [0.19, 9.23, 2.16], [2.93, 4.67, 2.34], [1.28, 6.74, 1.6], [0.87, 5.23, 3.53], [1.1, 0.75, 6.71], [6.6, 9.94, 9.85]]}}, "density": {"method": "The volume that VASP's r²SCAN gave after the learned potential's quench.", "known_error": "Against 31 measured amorphous metals it was 3% high on average, and its root-mean-square error in a change was 9%.", "g_per_cm3": 7.44}}